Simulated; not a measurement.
{"material": "I4₁/amd Mo₂N(001) on P6₃/mcm Y₅Ge₃(10-10)", "family": "joints between two conductors", "design": {"substrate": "Y5Ge3", "film": "Mo2N", "fit": 1}, "method": "One abrupt interface between two stoichiometric slabs in vacuum, at 0 K, with the film strained to the substrate. Indices are on the axes of each space group's standard setting. Each crystal was relaxed beforehand in r²SCAN+rVV10 in VASP. The learned potential PET-MAD ranked its faces and endings, and with D3 chose the arrangement, and but for magnetic metals and some other magnets set the film's thinning and inner displacements and each slab's far face, which DFT holds as they are. r²SCAN+rVV10 in our DFT code (PAW, 480 eV, dipole correction) relaxed up to 6 Å on each side of the interface, and the same atoms of each slab alone, for up to three pairs of endings. The values are those of the pair with the highest work of separation less the cost of its two cuts, which is the potential's less what the bare slabs gain in DFT.", "check_against_measurements": {"summary": "The works were compared with published values for 30 pairs. The 6 pairs of solid elements, whose values rest on estimated surface energies, were 0.27 J/m² off (root mean square), but the 24 of a metal on a carbide, nitride or boride, mostly measured as liquid drops and then raised by 28% (the median by which the solid metals' calculated surface energies exceed their liquids' measured surface tensions), were 1.3 J/m² too high on average, and their differences hardly beat predicting none (1.15 against 1.26 J/m²). The work functions of 41 faces, nearly all of elements, were 0.31 eV off, and 0.11 eV too low on average. Works between other compounds, and the distance, are unchecked. About a fifth of the library was added after this comparison: most of its magnets, ordered alloys and semimetals, every crystal of over 24 atoms, and those with Pr, Nd or a noble gas.", "properties": {"work of separation": {"bar": "missed, with an error in a change of 1.18 J/m², against a bar of 0.45 and 1.44 for predicting no change", "least_change_taken_as_resolved": "1.45 J/m²"}, "contact potential": {"bar": "missed, with an error in a change of 0.41 eV, against a bar of 0.30 and 0.82 for predicting no change", "least_change_taken_as_resolved": "0.45 eV"}}}, "warnings": ["Nothing tests how far the two crystals would react in time, or whether this interface could be grown. Other faces, endings or oxygen contents can give very different values."], "substrate": {"formula": "Y5Ge3", "space_group": "P6_3/mcm", "lattice_lengths_A": [8.473, 8.473, 6.415], "face": "(10-10)", "cells_in_the_ending": 1, "outer_planes_before_relaxing": "Ge₂, Y₂ at 0.4 Å, Y₂ at 1.1 Å, Y₂Ge₂ at 2.9 Å", "on_the_relaxed_bare_face": "each element's outermost atom lies at a depth of 0.0 Å for Ge and 0.5 Å for Y", "bare_work_function_eV": 4.3}, "film": {"formula": "Mo2N", "space_group": "I4_1/amd", "lattice_lengths_A": [4.255, 4.255, 7.913], "face": "(001)", "cells_in_the_ending": 1, "outer_planes_before_relaxing": "Mo₂N, Mo₂N at 2.1 Å", "on_the_relaxed_bare_face": "each element's outermost atom lies at a depth of 0.0 Å for N and 0.3 Å for Mo", "note": "The lattice lengths are the unstrained crystal's, and the bare levels the strained film's.", "bare_work_function_eV": 3.82}, "fit": "6 cells of Mo₂N(001) on 2 of Y₅Ge₃(10-10), with [100] along [1-210], in 108.7 Å² and 172 atoms; the film is strained by +0.5% and −0.4% in the plane and +0.5% along its normal", "values": {"work_of_separation_J_per_m2": 2.85, "shortest_distance_across_A": 2.38, "contact_potential_eV": -0.49}, "standard_errors": {}, "definitions": {"work_of_separation_J_per_m2": "The energy to part the interface into two relaxed slabs, with the film still strained.", "shortest_distance_across_A": "The shortest distance between an atom of the substrate and one of the film.", "contact_potential_eV": "The film's work function less the substrate's, on the bare faces that join."}, "search": ["the learned potential PET-MAD, with D3's dispersion, relaxed 30 placings of 3 pairs of endings, and has a work of separation of 2.97 J/m² for this one", "Y₅Ge₃ ends, before relaxing and in one cell of its face, in Ge₂, Y₂ at 0.4 Å, Y₂ at 1.1 Å, Y₂Ge₂ at 2.9 Å", "Mo₂N ends, before relaxing and in one cell of its face, in Mo₂N, Mo₂N at 2.1 Å"], "other_endings": ["in the same DFT with Y₅Ge₃ ending in Y₂, Y₂ at 0.7 Å, Ge₂ at 1.1 Å, Ge₂ at 2.7 Å, which ranks 0.12 J/m² behind: contact potential +0.79 eV and work of separation 2.75 J/m², with a bare work function of 3.02 eV for Y₅Ge₃ and N–Y nearest across (its joined cell's furthest atom, of Ge, moved 0.87 Å)", "in the same DFT with Y₅Ge₃ ending in Y₂Ge₂, Y₂ at 1.8 Å, Y₂ at 2.4 Å, Ge₂ at 2.9 Å, which ranks 0.43 J/m² behind: contact potential +0.78 eV and work of separation 2.44 J/m², with a bare work function of 3.04 eV for Y₅Ge₃ and N–Y nearest across (its joined cell's furthest atom, of Y, moved 0.69 Å)"], "bonding": "shortest distance across 2.38 Å (N–Y, the film's atom first); contacts within 1.17 times their covalent radii and 0.7 Å of both atoms' shortest: N–Y 5.5 per nm² at 2.38–2.67 Å, Mo–Ge 12.0 per nm² at 2.54–2.98 Å, Mo–Y 9.2 per nm² at 2.89–3.22 Å", "structure": {"cell_A": [[0.0, 8.473, 0.0], [-12.831, 0.0, 0.0], [0.0, 0.0, 38.4]], "symbols": "Ge Ge Y Y Y Y Y Y Ge Ge Y Y Y Y Ge Ge Ge Ge Y Y Y Y Y Y Ge Ge Y Y Y Y Ge Ge Ge Ge Y Y Y Y Y Y Ge Ge Y Y Y Y Ge Ge Ge Ge Y Y Y Y Y Y Ge Ge Y Y Y Y Ge Ge Mo N Mo Mo N Mo Mo N Mo Mo N Mo Mo N Mo Mo N Mo Mo N Mo Mo N Mo Mo N Mo Mo N Mo Mo N Mo Mo N Mo Mo N Mo Mo N Mo Mo N Mo Mo N Mo Mo N Mo Mo N Mo Mo N Mo Mo N Mo Mo N Mo Mo N Mo Mo N Mo Mo N Mo Mo N Mo Mo N Mo Mo N Mo Mo N Mo Mo N Mo Mo N Mo Mo N Mo Mo N Mo Mo N Mo Mo N Mo Mo N Mo Mo N Mo", "substrate_atoms": 64, "positions_from_the_learned_potential_A": [[-4.8, 6.05, 6.72], [-1.6, 2.41, 6.72], [-3.21, 0.01, 7.12], [-6.42, 8.47, 7.12], [-1.63, 5.21, 7.54], [-4.83, 3.26, 7.54], [-4.82, 6.29, 9.53], [-1.61, 2.17, 9.53], [-4.81, 0.96, 9.51], [-1.61, 7.51, 9.51], [-4.82, 3.22, 11.29], [-1.61, 5.26, 11.28], [-3.21, 0.0, 11.95], [-6.42, 0.0, 11.95], [-1.6, 2.57, 12.39], [-4.81, 5.9, 12.39], [-4.81, 1.67, 13.96], [-1.6, 6.81, 13.96], [-3.21, 4.24, 14.4], [-6.42, 4.24, 14.4], [-1.63, 1.01, 15.13], [-4.82, 7.42, 14.98], [-4.88, 2.06, 16.72], [-1.69, 6.39, 16.86], [-4.71, 5.16, 16.75], [-1.52, 3.26, 16.85], [-4.76, 7.56, 18.46], [-1.06, 0.82, 19.02], [-3.25, 3.67, 19.2], [-6.27, 4.24, 19.03], [-2.46, 6.65, 19.85], [-5.49, 1.64, 19.38], [-11.21, 6.05, 6.72], [-8.01, 2.41, 6.72], [-9.62, 0.01, 7.12], [-0.0, 8.47, 7.12], [-8.04, 5.21, 7.54], [-11.25, 3.26, 7.54], [-11.23, 6.29, 9.53], [-8.02, 2.17, 9.53], [-11.23, 0.96, 9.51], [-8.02, 7.51, 9.51], [-11.23, 3.22, 11.29], [-8.02, 5.26, 11.28], [-9.62, 0.0, 11.95], [0.0, 0.0, 11.95], [-8.02, 2.57, 12.39], [-11.23, 5.9, 12.39], [-11.23, 1.67, 13.96], [-8.02, 6.81, 13.96], [-9.62, 4.24, 14.4], [0.0, 4.24, 14.4], [-8.04, 1.03, 15.09], [-11.26, 7.48, 15.11], [-11.2, 2.14, 16.87], [-7.98, 6.48, 16.85], [-11.22, 5.21, 16.84], [-8.09, 3.34, 16.81], [-11.14, 7.37, 18.9], [-8.33, 1.02, 18.98], [-9.44, 4.57, 19.25], [-0.15, 4.56, 19.23], [-7.13, 6.77, 19.88], [-11.2, 2.35, 19.82], [-0.6, 0.47, 31.39], [-0.43, 6.82, 31.68], [-11.16, 2.54, 31.34], [-2.64, 0.45, 29.63], [-0.48, 0.43, 29.4], [-0.46, 2.56, 29.51], [-2.64, 6.8, 27.67], [-2.64, 0.43, 27.49], [-0.5, 0.45, 27.33], [-0.49, 6.78, 25.74], [-2.64, 6.82, 25.58], [-11.18, 0.46, 25.42], [-0.51, 0.47, 23.47], [-0.49, 6.83, 23.68], [-11.19, 2.53, 23.45], [-2.7, 0.35, 21.65], [-0.51, 0.49, 21.35], [-0.44, 2.56, 21.65], [-9.15, 0.47, 31.39], [-8.99, 6.82, 31.68], [-6.88, 2.54, 31.34], [-11.19, 0.45, 29.63], [-9.03, 0.43, 29.4], [-9.01, 2.56, 29.51], [-11.19, 6.8, 27.67], [-11.19, 0.43, 27.49], [-9.05, 0.45, 27.33], [-9.05, 6.79, 25.73], [-11.19, 6.82, 25.58], [-6.89, 0.46, 25.42], [-8.99, 0.47, 23.45], [-9.05, 6.84, 23.67], [-6.91, 2.55, 23.44], [-11.19, 0.52, 21.62], [-9.01, 0.52, 21.32], [-9.15, 2.56, 21.65], [-4.87, 0.47, 31.39], [-4.71, 6.82, 31.68], [-2.6, 2.54, 31.34], [-6.91, 0.45, 29.63], [-4.76, 0.43, 29.4], [-4.74, 2.56, 29.51], [-6.91, 6.8, 27.67], [-6.92, 0.43, 27.49], [-4.77, 0.45, 27.33], [-4.77, 6.83, 25.7], [-6.91, 6.82, 25.57], [-2.66, 0.46, 25.42], [-4.77, 0.46, 23.69], [-4.78, 6.82, 23.59], [-2.64, 2.54, 23.43], [-6.76, 0.43, 21.55], [-4.71, 0.32, 21.64], [-4.83, 2.54, 21.68], [-0.6, 4.71, 31.39], [-0.43, 2.58, 31.68], [-11.16, 6.78, 31.34], [-2.64, 4.69, 29.63], [-0.48, 4.66, 29.4], [-0.46, 6.79, 29.51], [-2.64, 2.56, 27.67], [-2.64, 4.67, 27.49], [-0.5, 4.69, 27.33], [-0.49, 2.58, 25.76], [-2.64, 2.58, 25.57], [-11.19, 4.71, 25.41], [-0.46, 4.69, 23.62], [-0.5, 2.56, 23.71], [-11.18, 6.86, 23.45], [-2.54, 4.79, 21.76], [-0.47, 4.71, 21.55], [-0.51, 6.89, 21.62], [-9.15, 4.71, 31.39], [-8.99, 2.58, 31.68], [-6.88, 6.78, 31.34], [-11.19, 4.69, 29.63], [-9.03, 4.66, 29.4], [-9.01, 6.79, 29.51], [-11.19, 2.56, 27.67], [-11.19, 4.67, 27.49], [-9.05, 4.69, 27.33], [-9.05, 2.58, 25.75], [-11.19, 2.58, 25.58], [-6.93, 4.7, 25.4], [-9.06, 4.69, 23.63], [-9.03, 2.56, 23.71], [-6.91, 6.81, 23.43], [-11.19, 4.73, 21.74], [-9.08, 4.73, 21.56], [-9.05, 6.94, 21.61], [-4.87, 4.71, 31.39], [-4.71, 2.58, 31.68], [-2.6, 6.78, 31.34], [-6.91, 4.69, 29.63], [-4.76, 4.66, 29.4], [-4.74, 6.79, 29.51], [-6.91, 2.56, 27.67], [-6.92, 4.67, 27.49], [-4.77, 4.69, 27.33], [-4.77, 2.54, 25.77], [-6.91, 2.59, 25.58], [-2.62, 4.69, 25.4], [-4.78, 4.69, 23.46], [-4.77, 2.62, 23.75], [-2.63, 6.83, 23.44], [-7.03, 4.78, 21.75], [-4.76, 4.52, 21.23], [-4.77, 6.56, 21.52]], "relaxed_positions_A": [[-4.8, 6.05, 6.72], [-1.6, 2.41, 6.72], [-3.21, 0.01, 7.12], [-6.42, 8.47, 7.12], [-1.63, 5.21, 7.54], [-4.83, 3.26, 7.54], [-4.82, 6.29, 9.53], [-1.61, 2.17, 9.53], [-4.81, 0.96, 9.51], [-1.61, 7.51, 9.51], [-4.82, 3.22, 11.29], [-1.61, 5.26, 11.28], [-3.21, 0.0, 11.95], [-6.42, 0.0, 11.95], [-1.6, 2.57, 12.39], [-4.81, 5.9, 12.39], [-4.81, 1.67, 13.96], [-1.6, 6.81, 13.96], [-3.21, 4.24, 14.4], [-6.42, 4.24, 14.4], [-1.63, 1.01, 15.12], [-4.81, 7.41, 14.98], [-4.86, 2.04, 16.73], [-1.68, 6.39, 16.86], [-4.71, 5.15, 16.74], [-1.54, 3.27, 16.85], [-4.75, 7.54, 18.48], [-1.19, 0.88, 19.01], [-3.29, 3.75, 19.19], [-6.26, 4.24, 19.01], [-2.41, 6.63, 19.81], [-5.48, 1.61, 19.39], [-11.21, 6.05, 6.72], [-8.01, 2.41, 6.72], [-9.62, 0.01, 7.12], [-0.0, 8.47, 7.12], [-8.04, 5.21, 7.54], [-11.25, 3.26, 7.54], [-11.23, 6.29, 9.53], [-8.02, 2.17, 9.53], [-11.23, 0.96, 9.51], [-8.02, 7.51, 9.51], [-11.23, 3.22, 11.29], [-8.02, 5.26, 11.28], [-9.62, 0.0, 11.95], [0.0, 0.0, 11.95], [-8.02, 2.57, 12.39], [-11.23, 5.9, 12.39], [-11.23, 1.67, 13.96], [-8.02, 6.81, 13.96], [-9.62, 4.24, 14.4], [0.0, 4.24, 14.4], [-8.02, 1.04, 15.09], [-11.24, 7.47, 15.12], [-11.21, 2.15, 16.84], [-7.98, 6.48, 16.85], [-11.21, 5.21, 16.86], [-8.07, 3.33, 16.82], [-11.19, 7.36, 18.92], [-8.33, 1.0, 18.97], [-9.45, 4.52, 19.27], [-0.15, 4.51, 19.27], [-7.21, 6.75, 19.81], [-11.21, 2.18, 19.72], [-0.6, 0.46, 31.44], [-0.44, 6.81, 31.73], [-11.16, 2.54, 31.39], [-2.64, 0.44, 29.68], [-0.48, 0.42, 29.45], [-0.46, 2.55, 29.55], [-2.64, 6.79, 27.72], [-2.64, 0.42, 27.54], [-0.5, 0.45, 27.38], [-0.49, 6.79, 25.75], [-2.62, 6.81, 25.63], [-11.18, 0.46, 25.45], [-0.54, 0.47, 23.52], [-0.5, 6.83, 23.69], [-11.2, 2.59, 23.49], [-2.7, 0.32, 21.7], [-0.52, 0.49, 21.39], [-0.43, 2.54, 21.63], [-9.15, 0.46, 31.44], [-8.99, 6.81, 31.73], [-6.88, 2.54, 31.39], [-11.19, 0.44, 29.68], [-9.04, 0.42, 29.45], [-9.02, 2.55, 29.55], [-11.19, 6.79, 27.72], [-11.2, 0.42, 27.54], [-9.05, 0.45, 27.38], [-9.05, 6.8, 25.75], [-11.18, 6.82, 25.63], [-6.9, 0.46, 25.46], [-8.99, 0.47, 23.5], [-9.06, 6.83, 23.68], [-6.91, 2.57, 23.47], [-11.2, 0.52, 21.69], [-9.0, 0.53, 21.38], [-9.19, 2.55, 21.64], [-4.88, 0.46, 31.44], [-4.72, 6.81, 31.73], [-2.61, 2.54, 31.39], [-6.92, 0.44, 29.68], [-4.76, 0.42, 29.45], [-4.74, 2.55, 29.55], [-6.92, 6.79, 27.72], [-6.92, 0.42, 27.54], [-4.78, 0.45, 27.38], [-4.77, 6.81, 25.72], [-6.9, 6.81, 25.61], [-2.65, 0.46, 25.46], [-4.76, 0.45, 23.75], [-4.79, 6.81, 23.61], [-2.66, 2.54, 23.45], [-6.75, 0.4, 21.58], [-4.7, 0.33, 21.72], [-4.87, 2.56, 21.67], [-0.6, 4.7, 31.44], [-0.44, 2.57, 31.73], [-11.16, 6.77, 31.39], [-2.64, 4.68, 29.68], [-0.48, 4.66, 29.45], [-0.46, 6.79, 29.55], [-2.64, 2.55, 27.72], [-2.64, 4.66, 27.54], [-0.5, 4.68, 27.38], [-0.5, 2.56, 25.79], [-2.63, 2.57, 25.59], [-11.18, 4.7, 25.46], [-0.48, 4.67, 23.68], [-0.52, 2.57, 23.72], [-11.19, 6.82, 23.51], [-2.54, 4.78, 21.79], [-0.46, 4.71, 21.62], [-0.52, 6.89, 21.62], [-9.15, 4.7, 31.44], [-8.99, 2.57, 31.73], [-6.88, 6.77, 31.39], [-11.19, 4.68, 29.68], [-9.04, 4.66, 29.45], [-9.02, 6.79, 29.55], [-11.19, 2.55, 27.72], [-11.2, 4.66, 27.54], [-9.05, 4.68, 27.38], [-9.04, 2.57, 25.78], [-11.19, 2.57, 25.61], [-6.91, 4.69, 25.45], [-9.06, 4.67, 23.68], [-9.03, 2.57, 23.72], [-6.92, 6.81, 23.48], [-11.19, 4.83, 21.78], [-9.09, 4.74, 21.62], [-9.06, 6.95, 21.62], [-4.88, 4.7, 31.44], [-4.72, 2.57, 31.73], [-2.61, 6.77, 31.39], [-6.92, 4.68, 29.68], [-4.76, 4.66, 29.45], [-4.74, 6.79, 29.55], [-6.92, 2.55, 27.72], [-6.92, 4.66, 27.54], [-4.78, 4.68, 27.38], [-4.77, 2.54, 25.8], [-6.91, 2.58, 25.6], [-2.63, 4.68, 25.45], [-4.78, 4.68, 23.47], [-4.77, 2.59, 23.76], [-2.64, 6.82, 23.52], [-7.03, 4.8, 21.78], [-4.79, 4.51, 21.22], [-4.77, 6.54, 21.51]], "largest_force_eV_per_A": 0.045}, "run_times": ["structure search with the learned potential PET-MAD and D3 (172 atoms): 238 s on 16 vCPUs (Intel Xeon).", "r²SCAN+rVV10 relaxation of a slab in our DFT code, 7 runs (64 to 172 atoms): 72 to 850 s each on 16 vCPUs (AMD EPYC).", "r²SCAN+rVV10 single point of a slab in our DFT code, 3 runs (172 atoms): 235 to 353 s each on 60 vCPUs (Intel Xeon).", "r²SCAN+rVV10 single point of a slab in our DFT code, 3 runs (64 to 108 atoms): 70 to 117 s each on 16 vCPUs (AMD EPYC, Intel Xeon).", "r²SCAN+rVV10 single point of a slab in our DFT code (64 atoms): 269 s on 16 vCPUs (AMD EPYC)."]}